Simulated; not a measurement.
{"series": "Permittivity and gap: perovskite SrTiO₃ with n times 1 La for Sr and 1 N for O, in the lowest arrangement found, stress-free", "what_changes": "the share", "about": "These values are gathered from the members' own records, and the series may have further members that aren't given here. A pair of members is compared in the methods that have both. The methods disagree on it if two put it in opposite orders, each by more than any stated margin, and it's otherwise too close to tell if one is within that margin. Signs are counted likewise. A percentage is null where the mean size is within the margin. Agreement between methods doesn't show that they're right.", "quantities": [{"quantity": "1000 over the mean static permittivity", "methods_and_checks": [{"for": ["n = 0"], "about": "DFT in VASP at 0 K, in small ordered cells, from structures that the learned potential PET-MAD proposed. Each functional has its own relaxations. A ferroelectric cell's permittivity is that of one frozen domain. So a dopant or strain that makes it more polar can lower it here, and yet raise it at room temperature, by bringing the Curie point nearer. No such permittivity has a check against measurements. Of the checks against measurements that bear on such cells, r²SCAN+rVV10 passed 2 and missed 2, as the members' records say. Undoped SrTiO₃ is slightly ferroelectric here in r²SCAN+rVV10 and PBEsol, but not in the LDA, so a change that undoes this can raise its permittivity. The real crystal isn't polar even when cold, because of its ions' quantum motion, which is left out here."}, {"for": ["n = 1 in 8 formula units, Sr₇LaTi₈O₂₃N", "n = 1 in 4 formula units, Sr₃LaTi₄O₁₁N"], "about": "DFT in VASP at 0 K, in small ordered cells, from structures that the learned potential PET-MAD proposed. Each functional has its own relaxations. A ferroelectric cell's permittivity is that of one frozen domain. So a dopant or strain that makes it more polar can lower it here, and yet raise it at room temperature, by bringing the Curie point nearer. No such permittivity has a check against measurements. Of the checks against measurements that bear on such cells, r²SCAN+rVV10 passed 2 and missed 3, as the members' records say. It missed the check of changes with doping and alloying. A doped cell is one arrangement in one shape of cell, either of which can decide the sign of a change. Undoped SrTiO₃ is slightly ferroelectric here in r²SCAN+rVV10 and PBEsol, but not in the LDA, so a change that undoes this can raise its permittivity. The real crystal isn't polar even when cold, because of its ions' quantum motion, which is left out here."}], "members": [{"member": "n = 0", "note": "By formal charges, its ions' shifts give a polarisation in µC/cm² of 8.6 in r²SCAN+rVV10, 13.5 in PBEsol and 0 in the LDA. Its own record lists a doubt.", "r²SCAN+rVV10": 1.5, "PBEsol": 3.1, "LDA": 1.5}, {"member": "n = 1 in 8 formula units, Sr₇LaTi₈O₂₃N", "note": "By formal charges, its ions' shifts give a polarisation in µC/cm² of 7.1 in r²SCAN+rVV10, 9.6 in PBEsol and 4.1 in the LDA. Its own record lists a doubt.", "r²SCAN+rVV10": 2.9, "PBEsol": 3.4, "LDA": 3.4}, {"member": "n = 1 in 4 formula units, Sr₃LaTi₄O₁₁N", "note": "By formal charges, its ions' shifts give a polarisation in µC/cm² of 8.3 in r²SCAN+rVV10, 10.2 in PBEsol and 6.6 in the LDA. Its own record lists a doubt.", "r²SCAN+rVV10": 4.8, "PBEsol": 5.2, "LDA": 4.9}], "agreement": {"margin": 0.3, "all methods": {"on_each_member's_sign": {"agree": 3, "disagree": 0}, "on_each_pair's_order": {"agree": 2, "disagree": 0, "too_close_to_tell": 1}}, "PBEsol against r²SCAN+rVV10": {"on_each_member's_sign": {"agree": 3, "disagree": 0}, "on_each_pair's_order": {"agree": 2, "disagree": 0, "too_close_to_tell": 1}, "mean_difference": 0.833, "mean_absolute_difference_as_percent_of_the_mean_size": 27.2, "mean_absolute_difference_in_changes_between_members_as_percent_of_their_mean_size": 36.4}, "LDA against r²SCAN+rVV10": {"on_each_member's_sign": {"agree": 3, "disagree": 0}, "on_each_pair's_order": {"agree": 3, "disagree": 0}, "mean_difference": 0.2, "mean_absolute_difference_as_percent_of_the_mean_size": 6.5, "mean_absolute_difference_in_changes_between_members_as_percent_of_their_mean_size": 15.2}}}, {"quantity": "the permittivity between fields of ±1 MV/cm along the most polarisable axis", "methods_and_checks": [{"for": ["n = 0"], "about": "DFT in VASP at 0 K, in small ordered cells, from structures that the learned potential PET-MAD proposed. Each functional has its own relaxations. Of the checks against measurements that bear on such cells, r²SCAN+rVV10 passed none and missed 1, as the members' records say."}, {"for": ["n = 1 in 8 formula units, Sr₇LaTi₈O₂₃N", "n = 1 in 4 formula units, Sr₃LaTi₄O₁₁N"], "about": "DFT in VASP at 0 K, in small ordered cells, from structures that the learned potential PET-MAD proposed. Each functional has its own relaxations. Of the checks against measurements that bear on such cells, r²SCAN+rVV10 passed none and missed 1, as the members' records say. A doped cell is one arrangement in one shape of cell, either of which can decide the sign of a change."}], "members": [{"member": "n = 0", "note": "The field switches it in r²SCAN+rVV10 and PBEsol. Its own record lists a doubt.", "r²SCAN+rVV10": 239.0, "PBEsol": 267.0, "LDA": 195.0}, {"member": "n = 1 in 8 formula units, Sr₇LaTi₈O₂₃N", "note": "The field switches it in r²SCAN+rVV10 and PBEsol. Its own record lists a doubt.", "r²SCAN+rVV10": 253.0, "PBEsol": 256.0, "LDA": 189.0}, {"member": "n = 1 in 4 formula units, Sr₃LaTi₄O₁₁N", "note": "Its own record lists a doubt.", "r²SCAN+rVV10": 157.0, "PBEsol": 168.0, "LDA": 139.0}], "agreement": {"margin": 5.8, "all methods": {"on_each_member's_sign": {"agree": 3, "disagree": 0}, "on_each_pair's_order": {"agree": 2, "disagree": 1}}, "PBEsol against r²SCAN+rVV10": {"on_each_member's_sign": {"agree": 3, "disagree": 0}, "on_each_pair's_order": {"agree": 2, "disagree": 1}, "mean_difference": 14.0, "mean_absolute_difference_as_percent_of_the_mean_size": 6.5, "mean_absolute_difference_in_changes_between_members_as_percent_of_their_mean_size": 26.0}, "LDA against r²SCAN+rVV10": {"on_each_member's_sign": {"agree": 3, "disagree": 0}, "on_each_pair's_order": {"agree": 2, "disagree": 1}, "mean_difference": -42.0, "mean_absolute_difference_as_percent_of_the_mean_size": 19.4, "mean_absolute_difference_in_changes_between_members_as_percent_of_their_mean_size": 47.9}}}, {"quantity": "the gap, in eV", "methods_and_checks": [{"for": ["n = 0"], "about": "DFT in VASP at 0 K, in small ordered cells, from structures that the learned potential PET-MAD proposed. Each functional has its own relaxations, but for the hybrids and any G₀W₀, which are on the r²SCAN+rVV10 structures. Of the checks against measurements that bear on such cells, HSE06 passed 1 and missed none, as the members' records say."}, {"for": ["n = 1 in 8 formula units, Sr₇LaTi₈O₂₃N", "n = 1 in 4 formula units, Sr₃LaTi₄O₁₁N"], "about": "DFT in VASP at 0 K, in small ordered cells, from structures that the learned potential PET-MAD proposed. Each functional has its own relaxations, but for the hybrids and any G₀W₀, which are on the r²SCAN+rVV10 structures. Of the checks against measurements that bear on such cells, HSE06 passed 1 and missed none, as the members' records say. A doped cell is one arrangement in one shape of cell, either of which can decide the sign of a change."}], "members": [{"member": "n = 0", "note": "Its own record lists a doubt.", "r²SCAN+rVV10": 2.38, "PBEsol": 2.12, "LDA": 1.98, "HSE06": 3.49, "dielectric-dependent hybrid": 3.42}, {"member": "n = 1 in 8 formula units, Sr₇LaTi₈O₂₃N", "note": "Its own record lists a doubt.", "r²SCAN+rVV10": 1.84, "PBEsol": 1.58, "LDA": 1.46, "HSE06": 2.81, "dielectric-dependent hybrid": 2.75}, {"member": "n = 1 in 4 formula units, Sr₃LaTi₄O₁₁N", "note": "Its own record lists a doubt.", "r²SCAN+rVV10": 1.57, "PBEsol": 1.34, "LDA": 1.17, "HSE06": 2.48, "dielectric-dependent hybrid": 2.41}], "agreement": {"margin": 0.02, "all methods": {"on_each_member's_sign": {"agree": 3, "disagree": 0}, "on_each_pair's_order": {"agree": 3, "disagree": 0}}, "PBEsol against r²SCAN+rVV10": {"on_each_member's_sign": {"agree": 3, "disagree": 0}, "on_each_pair's_order": {"agree": 3, "disagree": 0}, "mean_difference": -0.25, "mean_absolute_difference_as_percent_of_the_mean_size": 13.0, "mean_absolute_difference_in_changes_between_members_as_percent_of_their_mean_size": 3.7}, "LDA against r²SCAN+rVV10": {"on_each_member's_sign": {"agree": 3, "disagree": 0}, "on_each_pair's_order": {"agree": 3, "disagree": 0}, "mean_difference": -0.393, "mean_absolute_difference_as_percent_of_the_mean_size": 20.4, "mean_absolute_difference_in_changes_between_members_as_percent_of_their_mean_size": 2.5}, "HSE06 against r²SCAN+rVV10": {"on_each_member's_sign": {"agree": 3, "disagree": 0}, "on_each_pair's_order": {"agree": 3, "disagree": 0}, "mean_difference": 0.997, "mean_absolute_difference_as_percent_of_the_mean_size": 51.6, "mean_absolute_difference_in_changes_between_members_as_percent_of_their_mean_size": 24.7}, "dielectric-dependent hybrid against r²SCAN+rVV10": {"on_each_member's_sign": {"agree": 3, "disagree": 0}, "on_each_pair's_order": {"agree": 3, "disagree": 0}, "mean_difference": 0.93, "mean_absolute_difference_as_percent_of_the_mean_size": 48.2, "mean_absolute_difference_in_changes_between_members_as_percent_of_their_mean_size": 24.7}}}]}